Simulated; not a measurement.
{"formula": "GeNTe", "space_group": "Cm", "property": "band gap under pressure", "method": {"name": "r²SCAN+rVV10, from cells of slightly less and more volume with the shape and atoms relaxed, at 0 K", "program": "dft", "known_error": "In our tests of r²SCAN on nine mostly stiff crystals without moments, the gap's dE/d ln V was on average 1.0 eV from the measured one and its dE/dP 7 meV per GPa, though a soft crystal's error per GPa can be many times that."}, "notes": ["Its molecules, chains or layers are only weakly bound to one another, so the modulus, and any slope per GPa, is rough.", "The slopes leave out spin–orbit coupling, which can change them.", "The remaining notes are on the crystal's structure and ground state.", "The gap in r²SCAN+rVV10 is typically 20 to 30% too narrow, by our tests.", "With spin–orbit coupling a gap in r²SCAN+rVV10 is usually too narrow, so it needn't be nearer the real one than the gap without."], "caution": "Some of these results are doubtful; see the notes after them.", "structure": {"cell": {"a": 6.757, "b": 3.906, "c": 13.755, "beta": 102.29}, "sites": [["Ge", "2a", 0, 0, 0], ["Ge", "2a", 0.121, 0, 0.5096], ["N", "2a", 0.481, 0, 0.2263], ["N", "2a", 0.6255, 0, 0.2804], ["Te", "2a", 0.2836, 0, 0.8852], ["Te", "2a", 0.5042, 0, 0.6245]], "relaxed_in": "r²SCAN+rVV10", "starting_structure": "a calculated one from the Alexandria database"}, "values": {"gap_slope_with_pressure_meV_per_GPa": -258, "gap_slope_with_log_volume_eV": 2.33, "least_direct_gap_slope_with_log_volume_eV": null, "hydrostatic_bulk_modulus_GPa": 9.0}, "ground_state": {"method": "r²SCAN+rVV10", "program": "dft", "energy_above_hull_meV_per_atom": 173, "band_gap_eV": 1.26, "band_gap_with_spin_orbit_eV": 1.14, "magnetic_order": "none"}, "notes_on_the_results": {"notes": ["With 2% less and more volume (steps of 0.02 in ln V), and the shape and atoms relaxed, the pressure changes by +0.20 and −0.16 GPa, which is a bulk modulus of 9.0 GPa. Each 1% of volume changes a by 0.10%, b by 0.07% and c by 0.82%, and the angles too.", "The r²SCAN+rVV10 gap changes by −51 meV when squeezed and by +42 meV when stretched, so dE/d ln V is 2.33 eV and dE/dP is −258.0 meV per GPa.", "The least direct gap changes by −20 meV when squeezed and by +11 meV when stretched. Those make no single slope. The squeezed side alone gives a dE/d ln V of 1.02 eV and the stretched side 0.55, and neither counts as a result.", "The remaining notes are on the crystal's structure and ground state.", "The crystal's relaxation moved far from the starting structure."]}, "run_times": {"this_property": ["r²SCAN+rVV10 relaxation in a fixed cell, 7 runs (6 atoms, 240 k-points): from 11 s (1 step) to 39 s (4 steps) on 16 vCPUs (Intel Xeon), summing to 3.0 min.", "r²SCAN+rVV10 single point with band energies, 3 runs (6 atoms): from 19 s (64 k-points, bands at 42 k-points) to 23 s (60 k-points, bands at 59 k-points) on 4 vCPUs (Intel Xeon), summing to 62 s.", "Together these used 52 vCPU-minutes."]}}